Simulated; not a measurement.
{"material": "amorphous Nd₀.₆Sc₀.₄O₁.₅ on GaN", "family": "amorphous insulators on GaN and silicon carbide", "design": {"channel": "GaN", "host": "Nd", "guest": "Sc", "share": 0.4, "nitrogen": 0}, "what": "one periodic stack of amorphous Nd₀.₆Sc₀.₄O₁.₅ and GaN(0001), with two interfaces", "formula": "Ga120Nd24Sc16H18N120O69", "method": "Quenched from the melt with the learned potential PET-MAD, and partly relaxed in r²SCAN (our DFT code) with the channel's inner planes held. The barriers use this stack's line-up, HSE06 edges for the channel, and dielectric-dependent PBE0 edges for the vibrating glass. The channel is two mirrored halves, whose backs are capped with hydrogen and face each other across a gap.", "check_against_measurements": {"summary": "Barriers for holes were compared with 18 photoemission values from three groups, mostly of simple oxides on GaN. A change of insulator within one group's values was 0.63 eV off, against 1.03 eV for predicting no change, but among the metal oxides alone it was hardly better than predicting no change. Barriers for electrons failed the same check (1.6 eV off, no better than no change), and oxynitrides, the interface's own dipole and the other properties are unchecked.", "properties": {"barrier for holes": {"bar": "missed, with an error in a change of 0.63 eV, where 0.5 was allowed and predicting no change gives 1.03", "least_change_taken_as_resolved": "0.65 eV"}}, "failed": {"barrier for electrons": "an error in a change of 1.63 eV, against a bar of 0.50 and 1.60 for predicting no change"}}, "known_limit": "Against 12 measured cases on GaN and SiC, ten of this method's conduction edges were within about 0.8 eV, as often high as low. MgO's was about 3 eV too low, and that of an oxide of Al and Ti 1.5 eV too high. So a change in the barrier for electrons between insulators was no better than predicting none. Where our DFT code holds a lanthanide's 4f shell in the core, it uses pslibrary's PAW files with an added f projector. That projector was set by agreement with VASP, so a repeat in VASP isn't wholly independent.", "caveats": ["The learned potential treated Nd as La. DFT has Nd with its 4f shell in the core, so the edges leave out any 4f levels.", "By our own rule, a cell is partly crystallised if its cations' strongest Bragg peak is over half a perfect crystal's. Glassy ones have 0.15 to 0.4 of it, and some lie between.", "The hybrid's gaps of these glasses can miss those of real films by about 2 eV either way. Silica's is 9.9 eV against a measured 8.9 (Afanas'ev and Stesmans, 2000), and MgO's barriers on GaN are 2.3 eV for holes and 0.1 for electrons, against a measured 1.2 and 2.8 (Supardan and colleagues, 2019)."], "quench_ps": 13.8, "partly_crystallised": false, "strongest_bragg_peak_of_the_cations": 0.246, "barriers_ev": {"electrons": 1.57, "holes": 0.584}, "r2scan_gap_at_one_k_point_ev": 2.386, "largest_force_left_ev_angstrom": 0.139, "structure_from_learned_potential": {"lattice_angstrom": [[9.567, 5.524, 0.0], [-9.567, 5.524, 0.0], [0.0, 0.0, 46.738]], "sites_fractional": [["Ga", 0.0028, 0.5029, 0.6012], ["Ga", 0.171, 0.8371, 0.6031], ["Ga", 0.0025, 0.9995, 0.5911], ["Ga", 0.165, 0.3365, 0.5997], ["Ga", 0.3321, 0.6635, 0.5994], ["Ga", 0.3371, 0.1646, 0.599], ["Ga", 0.5005, 0.4972, 0.5982], ["Ga", 0.6656, 0.8297, 0.6044], ["Ga", 0.5014, 0.0047, 0.5999], ["Ga", 0.6742, 0.3387, 0.5992], ["Ga", 0.8341, 0.6691, 0.6015], ["Ga", 0.8357, 0.1682, 0.6012], ["N", 0.1673, 0.6696, 0.587], ["N", 0.3329, 0.998, 0.5859], ["N", 0.1694, 0.1691, 0.5863], ["N", 0.3337, 0.4982, 0.5855], ["N", 0.5033, 0.8353, 0.5883], ["N", 0.5038, 0.3315, 0.5855], ["N", 0.6677, 0.6689, 0.5872], ["N", 0.8319, 0.9974, 0.588], ["N", 0.6709, 0.1682, 0.5865], ["N", 0.8384, 0.5063, 0.5867], ["N", 0.0024, 0.8323, 0.5864], ["N", 0.9988, 0.3344, 0.5864], ["Ga", 0.1664, 0.6671, 0.5453], ["Ga", 0.3328, 0.9988, 0.5446], ["Ga", 0.1695, 0.1695, 0.5436], ["Ga", 0.3336, 0.5002, 0.5442], ["Ga", 0.5007, 0.8335, 0.5456], ["Ga", 0.501, 0.3332, 0.5442], ["Ga", 0.6673, 0.6677, 0.5452], ["Ga", 0.83, 0.9993, 0.5444], ["Ga", 0.667, 0.1669, 0.5448], ["Ga", 0.8343, 0.5009, 0.5449], ["Ga", 0.0006, 0.8302, 0.544], ["Ga", 0.9996, 0.3339, 0.5448], ["N", 0.0, 0.5, 0.531], ["N", 0.1667, 0.8333, 0.531], ["N", 0.0, 0.0, 0.531], ["N", 0.1667, 0.3333, 0.531], ["N", 0.3333, 0.6667, 0.531], ["N", 0.3333, 0.1667, 0.531], ["N", 0.5, 0.5, 0.531], ["N", 0.6667, 0.8333, 0.531], ["N", 0.5, 0.0, 0.531], ["N", 0.6667, 0.3333, 0.531], ["N", 0.8333, 0.6667, 0.531], ["N", 0.8333, 0.1667, 0.531], ["Ga", 0.0, 0.5, 0.4892], ["Ga", 0.1667, 0.8333, 0.4892], ["Ga", 0.0, 0.0, 0.4892], ["Ga", 0.1667, 0.3333, 0.4892], ["Ga", 0.3333, 0.6667, 0.4892], ["Ga", 0.3333, 0.1667, 0.4892], ["Ga", 0.5, 0.5, 0.4892], ["Ga", 0.6667, 0.8333, 0.4892], ["Ga", 0.5, 0.0, 0.4892], ["Ga", 0.6667, 0.3333, 0.4892], ["Ga", 0.8333, 0.6667, 0.4892], ["Ga", 0.8333, 0.1667, 0.4892], ["N", 0.1667, 0.6667, 0.4755], ["N", 0.3333, 1.0, 0.4755], ["N", 0.1667, 0.1667, 0.4755], ["N", 0.3333, 0.5, 0.4755], ["N", 0.5, 0.8333, 0.4755], ["N", 0.5, 0.3333, 0.4755], ["N", 0.6667, 0.6667, 0.4755], ["N", 0.8333, 1.0, 0.4755], ["N", 0.6667, 0.1667, 0.4755], ["N", 0.8333, 0.5, 0.4755], ["N", 0.0, 0.8333, 0.4755], ["N", 1.0, 0.3333, 0.4755], ["Ga", 0.1667, 0.6667, 0.4336], ["Ga", 0.3333, 1.0, 0.4336], ["Ga", 0.1667, 0.1667, 0.4336], ["Ga", 0.3333, 0.5, 0.4336], ["Ga", 0.5, 0.8333, 0.4336], ["Ga", 0.5, 0.3333, 0.4336], ["Ga", 0.6667, 0.6667, 0.4336], ["Ga", 0.8333, 1.0, 0.4336], ["Ga", 0.6667, 0.1667, 0.4336], ["Ga", 0.8333, 0.5, 0.4336], ["Ga", 0.0, 0.8333, 0.4336], ["Ga", 1.0, 0.3333, 0.4336], ["N", 0.0, 0.5, 0.4199], ["N", 0.1667, 0.8333, 0.4199], ["N", 0.0, 0.0, 0.4199], ["N", 0.1667, 0.3333, 0.4199], ["N", 0.3333, 0.6667, 0.4199], ["N", 0.3333, 0.1667, 0.4199], ["N", 0.5, 0.5, 0.4199], ["N", 0.6667, 0.8333, 0.4199], ["N", 0.5, 0.0, 0.4199], ["N", 0.6667, 0.3333, 0.4199], ["N", 0.8333, 0.6667, 0.4199], ["N", 0.8333, 0.1667, 0.4199], ["Ga", 0.0, 0.5, 0.378], ["Ga", 0.1667, 0.8333, 0.378], ["Ga", 0.0, 0.0, 0.378], ["Ga", 0.1667, 0.3333, 0.378], ["Ga", 0.3333, 0.6667, 0.378], ["Ga", 0.3333, 0.1667, 0.378], ["Ga", 0.5, 0.5, 0.378], ["Ga", 0.6667, 0.8333, 0.378], ["Ga", 0.5, 0.0, 0.378], ["Ga", 0.6667, 0.3333, 0.378], ["Ga", 0.8333, 0.6667, 0.378], ["Ga", 0.8333, 0.1667, 0.378], ["N", 0.1667, 0.6667, 0.3643], ["N", 0.3333, 1.0, 0.3643], ["N", 0.1667, 0.1667, 0.3643], ["N", 0.3333, 0.5, 0.3643], ["N", 0.5, 0.8333, 0.3643], ["N", 0.5, 0.3333, 0.3643], ["N", 0.6667, 0.6667, 0.3643], ["N", 0.8333, 1.0, 0.3643], ["N", 0.6667, 0.1667, 0.3643], ["N", 0.8333, 0.5, 0.3643], ["N", 0.0, 0.8333, 0.3643], ["N", 1.0, 0.3333, 0.3643], ["H", 0.3333, 1.0, 0.3425], ["H", 0.1667, 0.1667, 0.3425], ["H", 0.3333, 0.5, 0.3425], ["H", 0.5, 0.8333, 0.3425], ["H", 0.6667, 0.6667, 0.3425], ["H", 0.6667, 0.1667, 0.3425], ["H", 0.8333, 0.5, 0.3425], ["H", 0.0, 0.8333, 0.3425], ["H", 1.0, 0.3333, 0.3425], ["Ga", 0.0024, 0.5022, 0.0013], ["Ga", 0.1661, 0.8347, 0.0106], ["Ga", 0.0071, 0.0015, 0.0016], ["Ga", 0.1719, 0.3315, 0.0005], ["Ga", 0.3392, 0.6644, 0.999], ["Ga", 0.3403, 0.1691, 0.0011], ["Ga", 0.5053, 0.5017, 0.9988], ["Ga", 0.6716, 0.8396, 0.9976], ["Ga", 0.4959, 0.9932, 0.9984], ["Ga", 0.6724, 0.3313, 0.999], ["Ga", 0.834, 0.6639, 0.9985], ["Ga", 0.8406, 0.1672, 0.9997], ["N", 0.1721, 0.6684, 0.0139], ["N", 0.336, 0.0008, 0.0148], ["N", 0.1735, 0.1679, 0.0149], ["N", 0.3376, 0.4993, 0.0133], ["N", 0.5023, 0.8317, 0.0131], ["N", 0.5077, 0.3362, 0.0136], ["N", 0.6705, 0.6708, 0.0121], ["N", 0.8392, 0.0015, 0.0138], ["N", 0.6669, 0.161, 0.0122], ["N", 0.8351, 0.4995, 0.0138], ["N", 0.9965, 0.8291, 0.0153], ["N", 0.0055, 0.3363, 0.0138], ["Ga", 0.1677, 0.6642, 0.0567], ["Ga", 0.3369, 0.0031, 0.057], ["Ga", 0.1677, 0.1672, 0.0561], ["Ga", 0.3343, 0.4998, 0.0553], ["Ga", 0.5009, 0.8332, 0.0549], ["Ga", 0.5019, 0.3348, 0.0553], ["Ga", 0.6669, 0.6676, 0.0545], ["Ga", 0.8331, 0.9999, 0.0554], ["Ga", 0.6669, 0.1661, 0.0547], ["Ga", 0.8328, 0.4999, 0.0555], ["Ga", 0.9965, 0.8324, 0.0571], ["Ga", 0.0005, 0.3329, 0.0556], ["N", 0.0, 0.5, 0.0693], ["N", 0.1667, 0.8333, 0.0693], ["N", 0.0, 0.0, 0.0693], ["N", 0.1667, 0.3333, 0.0693], ["N", 0.3333, 0.6667, 0.0693], ["N", 0.3333, 0.1667, 0.0693], ["N", 0.5, 0.5, 0.0693], ["N", 0.6667, 0.8333, 0.0693], ["N", 0.5, 0.0, 0.0693], ["N", 0.6667, 0.3333, 0.0693], ["N", 0.8333, 0.6667, 0.0693], ["N", 0.8333, 0.1667, 0.0693], ["Ga", 0.0, 0.5, 0.1111], ["Ga", 0.1667, 0.8333, 0.1111], ["Ga", 0.0, 0.0, 0.1111], ["Ga", 0.1667, 0.3333, 0.1111], ["Ga", 0.3333, 0.6667, 0.1111], ["Ga", 0.3333, 0.1667, 0.1111], ["Ga", 0.5, 0.5, 0.1111], ["Ga", 0.6667, 0.8333, 0.1111], ["Ga", 0.5, 0.0, 0.1111], ["Ga", 0.6667, 0.3333, 0.1111], ["Ga", 0.8333, 0.6667, 0.1111], ["Ga", 0.8333, 0.1667, 0.1111], ["N", 0.1667, 0.6667, 0.1248], ["N", 0.3333, 1.0, 0.1248], ["N", 0.1667, 0.1667, 0.1248], ["N", 0.3333, 0.5, 0.1248], ["N", 0.5, 0.8333, 0.1248], ["N", 0.5, 0.3333, 0.1248], ["N", 0.6667, 0.6667, 0.1248], ["N", 0.8333, 1.0, 0.1248], ["N", 0.6667, 0.1667, 0.1248], ["N", 0.8333, 0.5, 0.1248], ["N", 0.0, 0.8333, 0.1248], ["N", 1.0, 0.3333, 0.1248], ["Ga", 0.1667, 0.6667, 0.1667], ["Ga", 0.3333, 1.0, 0.1667], ["Ga", 0.1667, 0.1667, 0.1667], ["Ga", 0.3333, 0.5, 0.1667], ["Ga", 0.5, 0.8333, 0.1667], ["Ga", 0.5, 0.3333, 0.1667], ["Ga", 0.6667, 0.6667, 0.1667], ["Ga", 0.8333, 1.0, 0.1667], ["Ga", 0.6667, 0.1667, 0.1667], ["Ga", 0.8333, 0.5, 0.1667], ["Ga", 0.0, 0.8333, 0.1667], ["Ga", 1.0, 0.3333, 0.1667], ["N", 0.0, 0.5, 0.1804], ["N", 0.1667, 0.8333, 0.1804], ["N", 0.0, 0.0, 0.1804], ["N", 0.1667, 0.3333, 0.1804], ["N", 0.3333, 0.6667, 0.1804], ["N", 0.3333, 0.1667, 0.1804], ["N", 0.5, 0.5, 0.1804], ["N", 0.6667, 0.8333, 0.1804], ["N", 0.5, 0.0, 0.1804], ["N", 0.6667, 0.3333, 0.1804], ["N", 0.8333, 0.6667, 0.1804], ["N", 0.8333, 0.1667, 0.1804], ["Ga", 0.0, 0.5, 0.2223], ["Ga", 0.1667, 0.8333, 0.2223], ["Ga", 0.0, 0.0, 0.2223], ["Ga", 0.1667, 0.3333, 0.2223], ["Ga", 0.3333, 0.6667, 0.2223], ["Ga", 0.3333, 0.1667, 0.2223], ["Ga", 0.5, 0.5, 0.2223], ["Ga", 0.6667, 0.8333, 0.2223], ["Ga", 0.5, 0.0, 0.2223], ["Ga", 0.6667, 0.3333, 0.2223], ["Ga", 0.8333, 0.6667, 0.2223], ["Ga", 0.8333, 0.1667, 0.2223], ["N", 0.1667, 0.6667, 0.236], ["N", 0.3333, 1.0, 0.236], ["N", 0.1667, 0.1667, 0.236], ["N", 0.3333, 0.5, 0.236], ["N", 0.5, 0.8333, 0.236], ["N", 0.5, 0.3333, 0.236], ["N", 0.6667, 0.6667, 0.236], ["N", 0.8333, 1.0, 0.236], ["N", 0.6667, 0.1667, 0.236], ["N", 0.8333, 0.5, 0.236], ["N", 0.0, 0.8333, 0.236], ["N", 1.0, 0.3333, 0.236], ["H", 0.3333, 1.0, 0.2578], ["H", 0.1667, 0.1667, 0.2578], ["H", 0.3333, 0.5, 0.2578], ["H", 0.5, 0.8333, 0.2578], ["H", 0.6667, 0.6667, 0.2578], ["H", 0.6667, 0.1667, 0.2578], ["H", 0.8333, 0.5, 0.2578], ["H", 0.0, 0.8333, 0.2578], ["H", 1.0, 0.3333, 0.2578], ["O", 0.4645, 0.4443, 0.7416], ["Sc", 0.842, 0.311, 0.6631], ["Sc", 0.1916, 0.1612, 0.9412], ["Sc", 0.5201, 0.3426, 0.9403], ["Nd", 0.7354, 0.2375, 0.7897], ["Nd", 0.0367, 0.9429, 0.8234], ["O", 0.6891, 0.877, 0.9589], ["Nd", 0.6375, 0.3782, 0.7288], ["O", 0.8505, 0.6663, 0.9593], ["O", 0.8792, 0.3482, 0.9111], ["O", 0.2474, 0.1508, 0.7402], ["Nd", 0.462, 0.8382, 0.6657], ["Sc", 0.024, 0.3616, 0.9427], ["O", 0.3604, 0.2966, 0.9131], ["O", 0.5162, 0.2326, 0.7765], ["O", 0.1616, 0.333, 0.6389], ["O", 0.7756, 0.0043, 0.8978], ["O", 0.7818, 0.2751, 0.7403], ["O", 0.3448, 0.1697, 0.6382], ["O", 0.0413, 0.9935, 0.9639], ["Nd", 0.5984, 0.8422, 0.7889], ["O", 0.4582, 0.9674, 0.9596], ["O", 0.0891, 0.7796, 0.7959], ["O", 0.2917, 0.011, 0.8355], ["O", 0.1649, 0.1784, 0.6853], ["O", 0.85, 0.1628, 0.6408], ["O", 0.7877, 0.5738, 0.7004], ["O", 0.1649, 0.3129, 0.9608], ["O", 0.3585, 0.1737, 0.9619], ["O", 0.1353, 0.3226, 0.7395], ["Nd", 0.0029, 0.1817, 0.8828], ["O", 0.5014, 0.8942, 0.7153], ["O", 0.8371, 0.6852, 0.6408], ["Nd", 0.2305, 0.7804, 0.9407], ["O", 0.1598, 0.4261, 0.9084], ["O", 0.3228, 0.6474, 0.6382], ["Nd", 0.1035, 0.5699, 0.8002], ["O", 0.666, 0.8257, 0.645], ["O", 0.5551, 0.799, 0.8419], ["O", 0.9956, 0.3413, 0.8507], ["O", 0.795, 0.7259, 0.851], ["O", 0.6489, 0.7167, 0.9004], ["O", 0.2427, 0.4377, 0.8099], ["Nd", 0.6454, 0.6164, 0.67], ["Sc", 0.5294, 0.2056, 0.6586], ["Sc", 0.9986, 0.388, 0.7364], ["O", 0.8815, 0.0225, 0.8404], ["O", 0.1142, 0.1369, 0.7929], ["Sc", 0.3216, 0.322, 0.657], ["O", 0.0129, 0.8859, 0.7019], ["O", 0.6586, 0.1927, 0.6886], ["O", 0.2617, 0.6677, 0.8404], ["O", 0.5069, 0.4962, 0.9591], ["O", 0.0152, 0.5193, 0.9616], ["O", 0.2352, 0.6907, 0.6902], ["Nd", 0.7407, 0.5723, 0.8094], ["O", 0.8458, 0.0565, 0.7055], ["O", 0.7932, 0.5242, 0.765], ["Nd", 0.4042, 0.5697, 0.9216], ["O", 0.8892, 0.8538, 0.7769], ["Sc", 0.065, 0.2623, 0.8177], ["Nd", 0.4243, 0.9116, 0.8561], ["O", 0.5512, 0.0149, 0.81], ["Nd", 0.6632, 0.0693, 0.9328], ["Nd", 0.9723, 0.7327, 0.7482], ["Sc", 0.4004, 0.5841, 0.835], ["Nd", 0.3704, 0.231, 0.8664], ["Nd", 0.3627, 0.3374, 0.7821], ["O", 0.3229, 0.7486, 0.9014], ["O", 0.0232, 0.6597, 0.9113], ["Nd", 0.106, 0.558, 0.8788], ["O", 0.7387, 0.033, 0.7622], ["O", 0.4988, 0.4746, 0.6371], ["Nd", 0.8547, 0.856, 0.9319], ["O", 0.0965, 0.5877, 0.7481], ["O", 0.6844, 0.4559, 0.9065], ["Sc", 0.7303, 0.866, 0.8641], ["O", 0.1644, 0.1939, 0.8492], ["O", 0.6982, 0.3441, 0.6389], ["O", 0.0028, 0.4944, 0.641], ["O", 0.4537, 0.2915, 0.689], ["Sc", 0.2984, 0.7475, 0.7327], ["O", 0.4343, 0.501, 0.8694], ["O", 0.5286, 0.5783, 0.8042], ["Sc", 0.2936, 0.3379, 0.7171], ["Nd", 0.2496, 0.0312, 0.7017], ["Sc", 0.1825, 0.5043, 0.6665], ["Nd", 0.9868, 0.0719, 0.7505], ["Sc", 0.6901, 0.0744, 0.7217], ["O", 0.5458, 0.1239, 0.8831], ["Nd", 0.0077, 0.682, 0.6714], ["O", 0.3389, 0.4804, 0.685], ["O", 0.8538, 0.4514, 0.8232], ["O", 0.2346, 0.8812, 0.7389], ["Sc", 0.8551, 0.5141, 0.9345], ["O", 0.8625, 0.1856, 0.9603], ["O", 0.6845, 0.337, 0.9593], ["Nd", 0.3454, 0.9813, 0.7855], ["O", 0.3217, 0.6537, 0.9597], ["O", 0.0707, 0.0475, 0.9085], ["O", 0.997, 0.3972, 0.6924], ["O", 0.9749, 0.321, 0.7849], ["Nd", 0.9469, 0.0427, 0.6669], ["O", 0.6017, 0.3986, 0.8483], ["O", 0.3739, 0.7779, 0.7744], ["Nd", 0.7469, 0.3208, 0.868], ["O", 0.1589, 0.8466, 0.6418], ["O", 0.4974, 0.0249, 0.6393], ["Sc", 0.6424, 0.5644, 0.8766]]}, "structure_after_r2scan": {"lattice_angstrom": [[9.567, 5.524, 0.0], [-9.567, 5.524, 0.0], [0.0, 0.0, 46.738]], "sites_fractional": [["Ga", 0.9993, 0.503, 0.601], ["Ga", 0.1679, 0.8348, 0.6035], ["Ga", 0.0005, 0.9993, 0.5923], ["Ga", 0.1628, 0.3383, 0.5996], ["Ga", 0.3294, 0.664, 0.5999], ["Ga", 0.3333, 0.1645, 0.5994], ["Ga", 0.4964, 0.4952, 0.599], ["Ga", 0.6613, 0.8307, 0.6051], ["Ga", 0.4981, 0.0046, 0.6005], ["Ga", 0.6696, 0.337, 0.5994], ["Ga", 0.8314, 0.6688, 0.6013], ["Ga", 0.8346, 0.1678, 0.6022], ["N", 0.1649, 0.6685, 0.5867], ["N", 0.33, 0.9979, 0.5861], ["N", 0.1663, 0.1698, 0.5863], ["N", 0.3325, 0.4999, 0.5855], ["N", 0.5005, 0.8356, 0.5884], ["N", 0.5006, 0.3309, 0.5855], ["N", 0.6637, 0.6687, 0.5877], ["N", 0.8294, 0.9968, 0.5884], ["N", 0.6691, 0.1674, 0.5869], ["N", 0.8341, 0.5051, 0.5865], ["N", 0.0002, 0.8324, 0.5864], ["N", 0.9955, 0.3338, 0.5863], ["Ga", 0.1662, 0.667, 0.5454], ["Ga", 0.3325, 0.9988, 0.545], ["Ga", 0.1689, 0.1693, 0.544], ["Ga", 0.3335, 0.5006, 0.5445], ["Ga", 0.5003, 0.8337, 0.546], ["Ga", 0.5007, 0.3332, 0.5444], ["Ga", 0.6665, 0.6676, 0.5457], ["Ga", 0.8299, 0.9993, 0.5449], ["Ga", 0.6668, 0.1667, 0.5453], ["Ga", 0.8338, 0.5007, 0.5451], ["Ga", 0.0005, 0.8306, 0.5444], ["Ga", 0.999, 0.3338, 0.545], ["N", 0.0, 0.5, 0.531], ["N", 0.1667, 0.8333, 0.531], ["N", 0.0, 0.0, 0.531], ["N", 0.1667, 0.3333, 0.531], ["N", 0.3333, 0.6667, 0.531], ["N", 0.3333, 0.1667, 0.531], ["N", 0.5, 0.5, 0.531], ["N", 0.6667, 0.8333, 0.531], ["N", 0.5, 0.0, 0.531], ["N", 0.6667, 0.3333, 0.531], ["N", 0.8333, 0.6667, 0.531], ["N", 0.8333, 0.1667, 0.531], ["Ga", 0.0, 0.5, 0.4892], ["Ga", 0.1667, 0.8333, 0.4892], ["Ga", 0.0, 0.0, 0.4892], ["Ga", 0.1667, 0.3333, 0.4892], ["Ga", 0.3333, 0.6667, 0.4892], ["Ga", 0.3333, 0.1667, 0.4892], ["Ga", 0.5, 0.5, 0.4892], ["Ga", 0.6667, 0.8333, 0.4892], ["Ga", 0.5, 0.0, 0.4892], ["Ga", 0.6667, 0.3333, 0.4892], ["Ga", 0.8333, 0.6667, 0.4892], ["Ga", 0.8333, 0.1667, 0.4892], ["N", 0.1667, 0.6667, 0.4755], ["N", 0.3333, 1.0, 0.4755], ["N", 0.1667, 0.1667, 0.4755], ["N", 0.3333, 0.5, 0.4755], ["N", 0.5, 0.8333, 0.4755], ["N", 0.5, 0.3333, 0.4755], ["N", 0.6667, 0.6667, 0.4755], ["N", 0.8333, 1.0, 0.4755], ["N", 0.6667, 0.1667, 0.4755], ["N", 0.8333, 0.5, 0.4755], ["N", 0.0, 0.8333, 0.4755], ["N", 1.0, 0.3333, 0.4755], ["Ga", 0.1667, 0.6667, 0.4336], ["Ga", 0.3333, 1.0, 0.4336], ["Ga", 0.1667, 0.1667, 0.4336], ["Ga", 0.3333, 0.5, 0.4336], ["Ga", 0.5, 0.8333, 0.4336], ["Ga", 0.5, 0.3333, 0.4336], ["Ga", 0.6667, 0.6667, 0.4336], ["Ga", 0.8333, 1.0, 0.4336], ["Ga", 0.6667, 0.1667, 0.4336], ["Ga", 0.8333, 0.5, 0.4336], ["Ga", 0.0, 0.8333, 0.4336], ["Ga", 1.0, 0.3333, 0.4336], ["N", 0.0, 0.5, 0.4199], ["N", 0.1667, 0.8333, 0.4199], ["N", 0.0, 0.0, 0.4199], ["N", 0.1667, 0.3333, 0.4199], ["N", 0.3333, 0.6667, 0.4199], ["N", 0.3333, 0.1667, 0.4199], ["N", 0.5, 0.5, 0.4199], ["N", 0.6667, 0.8333, 0.4199], ["N", 0.5, 0.0, 0.4199], ["N", 0.6667, 0.3333, 0.4199], ["N", 0.8333, 0.6667, 0.4199], ["N", 0.8333, 0.1667, 0.4199], ["Ga", 0.0, 0.5, 0.378], ["Ga", 0.1667, 0.8333, 0.378], ["Ga", 0.0, 0.0, 0.378], ["Ga", 0.1667, 0.3333, 0.378], ["Ga", 0.3333, 0.6667, 0.378], ["Ga", 0.3333, 0.1667, 0.378], ["Ga", 0.5, 0.5, 0.378], ["Ga", 0.6667, 0.8333, 0.378], ["Ga", 0.5, 0.0, 0.378], ["Ga", 0.6667, 0.3333, 0.378], ["Ga", 0.8333, 0.6667, 0.378], ["Ga", 0.8333, 0.1667, 0.378], ["N", 0.1667, 0.6667, 0.3643], ["N", 0.3333, 1.0, 0.3643], ["N", 0.1667, 0.1667, 0.3643], ["N", 0.3333, 0.5, 0.3643], ["N", 0.5, 0.8333, 0.3643], ["N", 0.5, 0.3333, 0.3643], ["N", 0.6667, 0.6667, 0.3643], ["N", 0.8333, 1.0, 0.3643], ["N", 0.6667, 0.1667, 0.3643], ["N", 0.8333, 0.5, 0.3643], ["N", 0.0, 0.8333, 0.3643], ["N", 1.0, 0.3333, 0.3643], ["H", 0.3333, 1.0, 0.3425], ["H", 0.1667, 0.1667, 0.3425], ["H", 0.3333, 0.5, 0.3425], ["H", 0.5, 0.8333, 0.3425], ["H", 0.6667, 0.6667, 0.3425], ["H", 0.6667, 0.1667, 0.3425], ["H", 0.8333, 0.5, 0.3425], ["H", 0.0, 0.8333, 0.3425], ["H", 1.0, 0.3333, 0.3425], ["Ga", 0.0003, 0.5021, 0.001], ["Ga", 0.1648, 0.8347, 0.0098], ["Ga", 0.0041, 0.0006, 0.0013], ["Ga", 0.1692, 0.3307, 0.0003], ["Ga", 0.3374, 0.6621, 0.9988], ["Ga", 0.3374, 0.1684, 0.0007], ["Ga", 0.5025, 0.5008, 0.9982], ["Ga", 0.6692, 0.8396, 0.9978], ["Ga", 0.4925, 0.9915, 0.9977], ["Ga", 0.6698, 0.3305, 0.9988], ["Ga", 0.8312, 0.6636, 0.9978], ["Ga", 0.8367, 0.1655, 0.9994], ["N", 0.1707, 0.6682, 0.0137], ["N", 0.3344, 0.0008, 0.0146], ["N", 0.171, 0.1669, 0.0148], ["N", 0.3355, 0.4975, 0.0135], ["N", 0.4993, 0.8306, 0.0131], ["N", 0.5055, 0.3356, 0.0134], ["N", 0.6679, 0.6699, 0.012], ["N", 0.8375, 0.0015, 0.014], ["N", 0.6638, 0.1599, 0.0121], ["N", 0.833, 0.4996, 0.0135], ["N", 0.9949, 0.828, 0.0149], ["N", 0.0027, 0.3355, 0.0136], ["Ga", 0.1676, 0.6644, 0.0564], ["Ga", 0.3367, 0.003, 0.0566], ["Ga", 0.1674, 0.1672, 0.0558], ["Ga", 0.3341, 0.4994, 0.0551], ["Ga", 0.5006, 0.8332, 0.0547], ["Ga", 0.5016, 0.3349, 0.055], ["Ga", 0.6665, 0.6674, 0.0542], ["Ga", 0.833, 0.0001, 0.0553], ["Ga", 0.6663, 0.1658, 0.0544], ["Ga", 0.8324, 0.5, 0.0551], ["Ga", 0.9961, 0.8323, 0.0567], ["Ga", 0.0002, 0.3328, 0.0553], ["N", 0.0, 0.5, 0.0693], ["N", 0.1667, 0.8333, 0.0693], ["N", 0.0, 0.0, 0.0693], ["N", 0.1667, 0.3333, 0.0693], ["N", 0.3333, 0.6667, 0.0693], ["N", 0.3333, 0.1667, 0.0693], ["N", 0.5, 0.5, 0.0693], ["N", 0.6667, 0.8333, 0.0693], ["N", 0.5, 0.0, 0.0693], ["N", 0.6667, 0.3333, 0.0693], ["N", 0.8333, 0.6667, 0.0693], ["N", 0.8333, 0.1667, 0.0693], ["Ga", 0.0, 0.5, 0.1111], ["Ga", 0.1667, 0.8333, 0.1111], ["Ga", 0.0, 0.0, 0.1111], ["Ga", 0.1667, 0.3333, 0.1111], ["Ga", 0.3333, 0.6667, 0.1111], ["Ga", 0.3333, 0.1667, 0.1111], ["Ga", 0.5, 0.5, 0.1111], ["Ga", 0.6667, 0.8333, 0.1111], ["Ga", 0.5, 0.0, 0.1111], ["Ga", 0.6667, 0.3333, 0.1111], ["Ga", 0.8333, 0.6667, 0.1111], ["Ga", 0.8333, 0.1667, 0.1111], ["N", 0.1667, 0.6667, 0.1248], ["N", 0.3333, 1.0, 0.1248], ["N", 0.1667, 0.1667, 0.1248], ["N", 0.3333, 0.5, 0.1248], ["N", 0.5, 0.8333, 0.1248], ["N", 0.5, 0.3333, 0.1248], ["N", 0.6667, 0.6667, 0.1248], ["N", 0.8333, 1.0, 0.1248], ["N", 0.6667, 0.1667, 0.1248], ["N", 0.8333, 0.5, 0.1248], ["N", 0.0, 0.8333, 0.1248], ["N", 1.0, 0.3333, 0.1248], ["Ga", 0.1667, 0.6667, 0.1667], ["Ga", 0.3333, 1.0, 0.1667], ["Ga", 0.1667, 0.1667, 0.1667], ["Ga", 0.3333, 0.5, 0.1667], ["Ga", 0.5, 0.8333, 0.1667], ["Ga", 0.5, 0.3333, 0.1667], ["Ga", 0.6667, 0.6667, 0.1667], ["Ga", 0.8333, 1.0, 0.1667], ["Ga", 0.6667, 0.1667, 0.1667], ["Ga", 0.8333, 0.5, 0.1667], ["Ga", 0.0, 0.8333, 0.1667], ["Ga", 1.0, 0.3333, 0.1667], ["N", 0.0, 0.5, 0.1804], ["N", 0.1667, 0.8333, 0.1804], ["N", 0.0, 0.0, 0.1804], ["N", 0.1667, 0.3333, 0.1804], ["N", 0.3333, 0.6667, 0.1804], ["N", 0.3333, 0.1667, 0.1804], ["N", 0.5, 0.5, 0.1804], ["N", 0.6667, 0.8333, 0.1804], ["N", 0.5, 0.0, 0.1804], ["N", 0.6667, 0.3333, 0.1804], ["N", 0.8333, 0.6667, 0.1804], ["N", 0.8333, 0.1667, 0.1804], ["Ga", 0.0, 0.5, 0.2223], ["Ga", 0.1667, 0.8333, 0.2223], ["Ga", 0.0, 0.0, 0.2223], ["Ga", 0.1667, 0.3333, 0.2223], ["Ga", 0.3333, 0.6667, 0.2223], ["Ga", 0.3333, 0.1667, 0.2223], ["Ga", 0.5, 0.5, 0.2223], ["Ga", 0.6667, 0.8333, 0.2223], ["Ga", 0.5, 0.0, 0.2223], ["Ga", 0.6667, 0.3333, 0.2223], ["Ga", 0.8333, 0.6667, 0.2223], ["Ga", 0.8333, 0.1667, 0.2223], ["N", 0.1667, 0.6667, 0.236], ["N", 0.3333, 1.0, 0.236], ["N", 0.1667, 0.1667, 0.236], ["N", 0.3333, 0.5, 0.236], ["N", 0.5, 0.8333, 0.236], ["N", 0.5, 0.3333, 0.236], ["N", 0.6667, 0.6667, 0.236], ["N", 0.8333, 1.0, 0.236], ["N", 0.6667, 0.1667, 0.236], ["N", 0.8333, 0.5, 0.236], ["N", 0.0, 0.8333, 0.236], ["N", 1.0, 0.3333, 0.236], ["H", 0.3333, 1.0, 0.2578], ["H", 0.1667, 0.1667, 0.2578], ["H", 0.3333, 0.5, 0.2578], ["H", 0.5, 0.8333, 0.2578], ["H", 0.6667, 0.6667, 0.2578], ["H", 0.6667, 0.1667, 0.2578], ["H", 0.8333, 0.5, 0.2578], ["H", 0.0, 0.8333, 0.2578], ["H", 1.0, 0.3333, 0.2578], ["O", 0.4318, 0.4365, 0.7413], ["Sc", 0.8274, 0.3106, 0.6625], ["Sc", 0.1812, 0.1584, 0.9406], ["Sc", 0.513, 0.3373, 0.9401], ["Nd", 0.7031, 0.2294, 0.79], ["Nd", 0.0122, 0.9452, 0.8236], ["O", 0.6853, 0.8806, 0.9596], ["Nd", 0.6134, 0.3906, 0.7289], ["O", 0.8403, 0.6651, 0.9585], ["O", 0.8681, 0.3396, 0.9113], ["O", 0.1968, 0.1577, 0.7421], ["Nd", 0.4408, 0.8389, 0.6671], ["Sc", 0.0138, 0.3572, 0.9428], ["O", 0.3557, 0.2959, 0.9127], ["O", 0.478, 0.2262, 0.7788], ["O", 0.1624, 0.3482, 0.6383], ["O", 0.7619, 0.9875, 0.9009], ["O", 0.7507, 0.2835, 0.7418], ["O", 0.3347, 0.1712, 0.6382], ["O", 0.0318, 0.9907, 0.9636], ["Nd", 0.5682, 0.8435, 0.7915], ["O", 0.4494, 0.9613, 0.9592], ["O", 0.0598, 0.7787, 0.7982], ["O", 0.2709, 0.0119, 0.8387], ["O", 0.1403, 0.1815, 0.685], ["O", 0.8491, 0.1632, 0.6417], ["O", 0.7603, 0.5637, 0.6982], ["O", 0.1575, 0.3101, 0.961], ["O", 0.3503, 0.1722, 0.9617], ["O", 0.1032, 0.344, 0.7392], ["Nd", 0.9733, 0.1734, 0.884], ["O", 0.4731, 0.9039, 0.7155], ["O", 0.8304, 0.6863, 0.6402], ["Nd", 0.2313, 0.7666, 0.9401], ["O", 0.1461, 0.4098, 0.9083], ["O", 0.3167, 0.6531, 0.6387], ["Nd", 0.073, 0.5683, 0.801], ["O", 0.6557, 0.8299, 0.6461], ["O", 0.5329, 0.7981, 0.8429], ["O", 0.9637, 0.3399, 0.8528], ["O", 0.7684, 0.715, 0.8505], ["O", 0.6325, 0.7011, 0.9021], ["O", 0.2147, 0.4452, 0.8103], ["Nd", 0.6397, 0.6233, 0.6675], ["Sc", 0.5135, 0.2002, 0.6597], ["Sc", 0.9667, 0.4052, 0.7341], ["O", 0.8601, 0.0152, 0.844], ["O", 0.1054, 0.1465, 0.7967], ["Sc", 0.3067, 0.3197, 0.6583], ["O", 0.9901, 0.8742, 0.6991], ["O", 0.6511, 0.194, 0.6881], ["O", 0.2341, 0.6703, 0.8406], ["O", 0.4981, 0.49, 0.9587], ["O", 0.0109, 0.5193, 0.9614], ["O", 0.2179, 0.6942, 0.6912], ["Nd", 0.7116, 0.5654, 0.8099], ["O", 0.8283, 0.0643, 0.7106], ["O", 0.7597, 0.5499, 0.7637], ["Nd", 0.3885, 0.552, 0.9211], ["O", 0.8737, 0.8762, 0.78], ["Sc", 0.0466, 0.268, 0.8207], ["Nd", 0.4041, 0.909, 0.8571], ["O", 0.5246, 0.0143, 0.8131], ["Nd", 0.6552, 0.0673, 0.9322], ["Nd", 0.9521, 0.7539, 0.7514], ["Sc", 0.3773, 0.5841, 0.8352], ["Nd", 0.3443, 0.2345, 0.8655], ["Nd", 0.3373, 0.3359, 0.7822], ["O", 0.3193, 0.7328, 0.9011], ["O", 0.0195, 0.653, 0.9111], ["Nd", 0.0984, 0.5487, 0.8801], ["O", 0.698, 0.033, 0.7643], ["O", 0.4878, 0.4687, 0.6376], ["Nd", 0.8416, 0.8579, 0.9322], ["O", 0.0647, 0.5986, 0.7502], ["O", 0.6789, 0.448, 0.9055], ["Sc", 0.7068, 0.8543, 0.8658], ["O", 0.1419, 0.2043, 0.8517], ["O", 0.6828, 0.3372, 0.6388], ["O", 0.9921, 0.4959, 0.6403], ["O", 0.4263, 0.2676, 0.6913], ["Sc", 0.2746, 0.7587, 0.7339], ["O", 0.4148, 0.497, 0.8689], ["O", 0.5031, 0.5761, 0.8046], ["Sc", 0.2548, 0.3409, 0.7182], ["Nd", 0.2223, 0.0418, 0.706], ["Sc", 0.1715, 0.5095, 0.6657], ["Nd", 0.9548, 0.1058, 0.758], ["Sc", 0.6641, 0.0795, 0.7229], ["O", 0.5579, 0.1053, 0.8859], ["Nd", 0.9937, 0.6793, 0.6723], ["O", 0.3217, 0.4796, 0.6851], ["O", 0.8254, 0.4399, 0.8192], ["O", 0.213, 0.8938, 0.7423], ["Sc", 0.8484, 0.5131, 0.934], ["O", 0.853, 0.1841, 0.9602], ["O", 0.6787, 0.3352, 0.9592], ["Nd", 0.3196, 0.9788, 0.7891], ["O", 0.3158, 0.6404, 0.9599], ["O", 0.0536, 0.0487, 0.9089], ["O", 0.9764, 0.4213, 0.6918], ["O", 0.9374, 0.284, 0.7868], ["Nd", 0.9175, 0.0282, 0.6725], ["O", 0.5779, 0.3868, 0.8486], ["O", 0.3507, 0.7815, 0.7754], ["Nd", 0.7301, 0.3156, 0.8689], ["O", 0.1535, 0.835, 0.6418], ["O", 0.4885, 0.0223, 0.6396], ["Sc", 0.6244, 0.554, 0.8766]]}, "definitions": "The barrier for holes is the channel's valence edge less the insulator's, and that for electrons is the insulator's conduction edge less the channel's. By our own rule, the glass's valence edge passes over one filled level for every 20 anions, which in oxides usually puts it 0.2 to 0.7 eV under the highest, and with nitrogen can put it further. Its conduction edge passes over up to as many empty levels that are spread over fewer than ten atoms.", "run_times": ["r²SCAN and HSE06 on the channel's crystal in our DFT code (4 atoms): 11 s on 16 vCPUs (Intel Xeon).", "melt, quench and vibrations of the glass with PET-MAD, 6 runs (100 atoms): 854 to 1,808 s each on 4 vCPUs (AMD EPYC, Intel Xeon).", "r²SCAN relaxation of the glass in our DFT code, 6 runs (100 atoms): 264 to 701 s each on 16 vCPUs (AMD EPYC, Intel Xeon).", "levels of the glass in our DFT code, once with HSE06 and twice with dielectric-dependent PBE0, 6 runs (100 atoms): 231 to 474 s each on 16 vCPUs (AMD EPYC, Intel Xeon).", "melt and quench of the insulator on the channel with PET-MAD, 10 runs (277 atoms): 620 to 1,529 s each on 16 vCPUs (AMD EPYC, Intel Xeon).", "r²SCAN relaxation of the stack in our DFT code, 10 runs (367 atoms): 399 to 919 s each on 16 vCPUs (AMD EPYC, Intel Xeon)."]}